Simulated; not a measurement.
{"formula": "NbV4Cr5", "space_group": "P4/mmm", "property": "magnetic ground state among collinear orders", "method": {"name": "r²SCAN", "program": "dft", "known_error": "On metals of V to Ni other than oxides and halides in our tests, it told rightly whether a magnet has a net moment or is an antiferromagnet in 82 of 96, made strong magnets' net moments 14% too large on average, and gave moments to 13 of 22 that have no magnetic order. Its competing phases and elements may have used any of our builds. Put on one zero, their energies agreed within 0.13 meV per atom in nine of ten, but about one magnetic run in fifty ended in another state."}, "notes": ["The moments are spins alone, and a site's is that within a sphere whose radius is about 0.4 of its atom's shortest bond.", "A label such as V1 counts that element's sites, in the structure's order.", "r²SCAN puts the magnetic metals Cr, Fe and Co too low in energy beside many of their compounds, so one that has been made can seem unstable, most of all where that element is among its competing phases.", "Plain r²SCAN's moments in the antiferromagnetic metals that we tested were about right where the measured ones are large, but 1 to 2 μB too high where those are about 2 μB or less. Plain r²SCAN also gives moments, small or large, to many metals that have no magnetic order."], "caution": "Some of these results are doubtful; see the notes after them.", "structure": {"cell": {"a": 2.983, "c": 14.936}, "sites": [["Nb", "1a", 0, 0, 0], ["V", "2g", 0, 0, 0.2058], ["V", "2g", 0, 0, 0.4028], ["Cr", "1d", 0.5, 0.5, 0.5], ["Cr", "2h", 0.5, 0.5, 0.1097], ["Cr", "2h", 0.5, 0.5, 0.3042]], "relaxed_in": "r²SCAN", "starting_structure": "a calculated one from the Alexandria database"}, "values": {"magnetic_order": "antiferromagnetic", "kind_of_order_is_decided_in_this_method": false, "net_moment_μB_per_formula_unit": 0.0, "site_moments_μB": {"V1": [1.14, -1.14], "V2": [1.06, -1.06], "Cr1": [1.76, -1.76], "Cr2": [1.48, -1.48], "Cr3": [1.86, -1.86]}, "list_of_orders": [{"order": "the ground state's order (spins opposed in all of the Cr2–V1 pairs at 2.55 Å, all of the Cr1–V2 pairs at 2.56 Å, all of the Cr3–V2 pairs at 2.57 Å, none of the Cr2–Cr3 pairs at 2.91 Å, none of the Cr1–Cr3 pairs at 2.92 Å and all of the Cr2–Cr2 pairs at 3.28 Å)", "energy_meV_per_magnetic_atom": -0.9}, {"order": "Cr opposed to V (spins opposed in all of the Cr2–V1 pairs at 2.55 Å, all of the Cr1–V2 pairs at 2.56 Å, all of the Cr3–V2 pairs at 2.57 Å, none of the Cr2–Cr3 pairs at 2.91 Å, none of the Cr1–Cr3 pairs at 2.92 Å and none of the Cr2–Cr2 pairs at 3.28 Å)", "energy_meV_per_magnetic_atom": 0}, {"order": "spins opposed in all of the Cr2–V1 pairs at 2.55 Å, all of the Cr1–V2 pairs at 2.56 Å, all of the Cr3–V2 pairs at 2.57 Å, none of the Cr2–Cr3 pairs at 2.91 Å, half of the Cr1–Cr3 pairs at 2.92 Å and all of the Cr2–Cr2 pairs at 3.28 Å (1.1 μB on only 3/4 of the V)", "energy_meV_per_magnetic_atom": 10.5}]}, "ground_state": {"method": "r²SCAN", "program": "dft", "energy_above_hull_meV_per_atom": 84}, "notes_on_the_results": {"notes": ["By their coarse meshes of k-points, the list's energies can be several meV off.", "The magnetic order is undecided, since the lowest states are too close to rank with confidence. One of them has a net moment of 3.7 μB per formula unit, and the values are for another. Spins are opposed in all of the Cr2–V1 pairs at 2.55 Å and in all of the Cr1–V2 pairs at 2.56 Å. The spins form alternating (001) layers, 1.4 to 3.3 Å apart.", "This is the lowest state found from 82 collinear starts. The list's distances and energies, per V or Cr atom, are from rougher runs with fewer k-points, on the structure relaxed from parallel spins. With the full k-points, and relaxed only where that promised a gain, this state lies 2.3 meV per V or Cr atom below the state that parallel spins led to. Relaxing this order promised next to no gain, so its structure is the one to which the parallel start relaxed. Some spins of a parallel start turned over by themselves, so there is no relaxed parallel state to compare with. The list leaves out further states, from +10.5 up."]}}